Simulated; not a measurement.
{"formula": "Ga2GeO5", "space_group": "Cmcm", "property": "vacancy", "of": {"defect": "O vacancy", "site": ["O", "8f", 0, 0.0549, 0.6157], "charge": 0}, "method": {"name": "r²SCAN supercell, relaxed in a fixed cell", "program": "dft", "known_error": "In 25 pure metals the vacancy's energy was 0.3 eV from the measured one on average and up to 1.1 eV off, and O's in twelve oxides 0.8 eV and up to 1.9; no alloy or metallic compound was checked, and of magnetic compounds only two oxides, whose O vacancies were 0.3 and 0.9 eV too high."}, "notes": ["It is in a supercell of 96 atoms that repeats every 10.4 Å.", "In the compound the chemical potential of O is at most its element's, and wherever it is lower, the vacancy costs less by as much.", "Only the neutral defect was calculated, though in a crystal with a gap a charged one may cost less.", "An element's sites are numbered in the order in which the structure lists them.", "The remaining notes are on the crystal's structure and ground state.", "The gap in r²SCAN is typically 20 to 30% too narrow, by our tests."], "values": {"formation_energy_with_its_atom_put_in_its_element_eV": 4.2, "the_same_with_no_atom_moved_eV": 5.28, "element_as": "O₂ molecules", "change_of_net_moment_muB": 0.0}, "structure": {"cell": {"a": 3.65, "b": 9.767, "c": 9.594}, "sites": [["Ga", "8f", 0, 0.133, 0.0678], ["Ge", "4c", 0, 0.8149, 0.25], ["O", "4c", 0, 0.2566, 0.25], ["O", "8f", 0, 0.0549, 0.6157], ["O", "8f", 0, 0.3112, 0.589]], "relaxed_in": "r²SCAN", "starting_structure": "a calculated one from the Alexandria database"}, "ground_state": {"method": "r²SCAN", "program": "dft", "energy_above_hull_meV_per_atom": 56, "magnetic_order": "none"}, "notes_on_the_results": {"notes": ["Of the sites that DFT relaxed, the cheapest is O2.", "Relaxing moves the nearest atoms: 1 Ge by 0.57 Å inwards; 2 Ga by between 0.32 Å inwards and 0.32 Å outwards. The distances that shorten by 0.4 Å or more, to under 3.6 Å, are 1 Ga–Ge from 3.57 to 2.64 Å, 1 Ge–O from 4.22 to 3.54 Å, 1 O–O from 3.65 to 3.24 Å and 1 O–O from 4.08 to 3.57 Å.", "The crystal's gap in r²SCAN is 3.45 eV, and the vacancy leaves 2.0 electrons in it, about 0.5 eV above the valence band.", "One O lies 7.2 Å away, about as far as the supercell reaches, yet its bond to one Ge, which is 5.6 Å from the defect, goes from 1.98 to 2.09 Å. So the distortion may be that of the defect and its copies together, and a lone one's may differ. A learned potential (PET-OMat) gave DFT its first guesses, and found no other low minimum by pushing the atoms around this vacancy. From the undistorted crystal, DFT reached the same energy. Also relaxed: O1, 0.32 eV higher (its largest move is Ge's 0.56 Å, its shortest new contact is Ge–Ge at 2.58 Å and its highest filled level lies about 0.5 eV above the valence band); O3, 0.83 eV higher (its largest move is Ga's 0.40 Å and its highest filled level lies about 1.7 eV above the valence band)."]}, "run_times": {"this_property": ["The learned potential PET-OMat, relaxations of a supercell with a vacancy (95 atoms, 3 defect positions): 3.0 min on 16 vCPUs (AMD EPYC).", "r²SCAN relaxation in a fixed cell, 9 runs (6 k-points): from 32 s (95 atoms, 13 steps) to 85 s (95 atoms, 19 steps) on 16 vCPUs (AMD EPYC), summing to 7.2 min.", "r²SCAN single point, 20 runs (95 atoms): from 20 s (6 k-points) to 59 s (20 k-points) on 16 vCPUs (AMD EPYC), summing to 11 min.", "r²SCAN single point, 2 runs (16 atoms): 6 s (36 k-points) and 13 s (120 k-points) on 4 vCPUs (AMD EPYC).", "Together these used 5.8 vCPU-hours.", "Its runs, timed or not, include those on the perfect crystal, but not any shared ones behind its element's energy."]}}